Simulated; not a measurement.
{"material": "Pd₃P on AlGaN₂(0001)", "family": "contacts to nitride semiconductors", "design": {"semiconductor": "AlGaN2", "face": "(0001)", "contact": "Pd3P"}, "name": "Pd₃P on AlGaN₂(0001)", "semiconductor": "AlGaN2", "semiconductor_face": "(0001)", "contact": "Pd3P", "contact_structure": "relaxed from COD 1539070", "contact_space_group": "Pnma", "spin": "none, so any magnetic order is left out", "terminating_element": null, "segregated_element": null, "method": "Periodic cells of alternating semiconductor and contact, each with two interfaces and its own orientation of the contact, which takes the strain. The learned potential PET-MAD chose each cell's endings and arrangement. Our DFT code then relaxed all but the semiconductor's middle in r²SCAN (PAW, 480 eV). A barrier joins r²SCAN's Fermi level to the bulk's HSE06 band edges through the electrostatic potential in that middle, with spin–orbit coupling in the valence edge. It is the named face's, and the interface energy is the mean of that face's and the opposite one's. The interface energy is against the bulk semiconductor and the strained contact, whose strain energy is the learned potential's, at the chemical potentials given, which are in the middle of any range that is left free, and against the pure element for any added atoms. That with no reservoir has each cell at the potentials that favour it least, of those that the two crystals allow with the difference between the two mixed elements held as given. A relaxation has settled once its forces are under 0.12 eV/Å and the next step promises under 0.03 eV, or once they are under 0.35 eV/Å and two steps have gained under 0.03 eV.", "check_against_measurements": {"summary": "This method failed its comparison with measurements on such contacts. Against published electron barriers of 13 contacts on GaN and AlN, it was 1.16 eV off (root mean square), though studies of n-type and p-type layers differ by more than that among themselves. Within one study, the difference between two contacts was 1.00 eV off, which is worse than the 0.42 eV of predicting none. AlGaN₂, BN, most compounds and interface energies are unchecked. That comparison came before the search was made to favour stoichiometric faces, and a rerun of most of its cases was still worse than predicting none. The calculated gaps of GaN and AlN are 3.15 and 5.61 eV, against a measured 3.43 (Liu et al., MRS Proceedings) and 6.02 (Physical Review B 82, 075208, 2010). So these values are this method's, and aren't known to be a real contact's.", "properties": {}}, "notes": ["across this face the ordered alloy is a stack of pure planes, and each face is tried with only three of its four endings, so which parent compound's layer the contact meets, and a surplus of up to a plane, needn't be a preference", "on this polar face the barrier is rough, as the potential's slope in the semiconductor's middle is followed in a straight line to the face", "every interface is clean and at 0 K; the search lets the outer 3 to 4 Å of each crystal mix, which for a reactive metal can take up most or all of the contact, as that may be only 11 Å thick", "the search is short and can miss the lowest arrangement, and the barriers have no image lowering or band bending", "the k-mesh is shifted to leave out the zone's centre, so states at a band's very edge aren't sampled; a negative barrier means that the Fermi level lies in the band, and its size is rough", "VASP supplied the band edges' small steps from the k-mesh to the true extrema, and the spin–orbit shift", "the two mixed elements' chemical potentials differ as the energies of formation of AlN and GaN do, or as nearly as the contact allows", "in choosing the cells, any more or less N than a stoichiometric face has was priced at whichever end of the semiconductor's range of chemical potentials favours it least", "AlGaN₂ is an ordered crystal, which stands for the alloy with equal parts", "the search could add or remove outer atoms, so the element that meets the contact needn't be the one that usually ends this face"], "electron_barrier_eV": 1.82, "hole_barrier_eV": 2.36, "hse06_band_gap_eV": 4.18, "interface_energy_J_per_m2": 1.31, "interface_energy_with_no_reservoir_J_per_m2": 1.62, "values_are": "means over the cells", "cells_without_a_result": 0, "barrier_standard_error_eV": 0.19, "barrier_standard_error_is": "from the 0.27 eV by which such a contact's cells usually scatter", "chemical_potentials_against_the_elements_eV": {"Al": -2.6, "Ga": -0.65, "N": -0.65, "Pd": -0.35, "P": -1.04}, "cells": [{"contact_face": "(110)", "contact_strains_percent": [4.4, -1.6], "area_angstrom2": 51.4, "formula": "Al24Ga30N54P13Pd36", "electron_barrier_eV": 1.71, "hole_barrier_eV": 2.47, "interface_energy_J_per_m2": 1.51, "rough_electron_barrier_at_the_opposite_face_eV": 2.06, "k_mesh": [6, 4, 1], "largest_force_eV_per_angstrom": 0.116, "relaxation_settled": true, "thickest_mixed_layer_angstrom": 0.0, "contact_atoms": 49, "contact_atoms_over_3.6_angstrom_from_the_semiconductors": 32, "structure_from_the_learned_potential": {"lattice_angstrom": [[0.0, 5.448, 0.0], [-9.436, 0.0, 0.0], [-1.867, -1.283, 37.723]], "species": ["Pd", "P", "Pd", "Pd", "Pd", "Pd", "Pd", "P", "P", "N", "N", "N", "N", "N", "N", "Ga", "Ga", "Ga", "Ga", "Ga", "Ga", "N", "N", "N", "N", "N", "N", "Al", "Al", "Al", "Al", "Al", "Al", "N", "N", "N", "N", "N", "N", "Ga", "Ga", "Ga", "Ga", "Ga", "Ga", "N", "N", "N", "N", "N", "N", "Al", "Al", "Al", "Al", "Al", "Al", "N", "N", "N", "N", "N", "N", "Ga", "Ga", "Ga", "Ga", "Ga", "Ga", "N", "N", "N", "N", "N", "N", "Al", "Al", "Al", "Al", "Al", "Al", "N", "N", "N", "N", "N", "N", "Ga", "Ga", "Ga", "Ga", "Ga", "Ga", "N", "N", "N", "N", "N", "N", "Al", "Al", "Al", "Al", "Al", "Al", "N", "N", "N", "N", "N", "N", "Ga", "Ga", "Ga", "Ga", "Ga", "Ga", "Pd", "P", "Pd", "Pd", "Pd", "Pd", "P", "Pd", "P", "Pd", "Pd", "Pd", "Pd", "Pd", "P", "Pd", "Pd", "P", "Pd", "Pd", "Pd", "Pd", "P", "Pd", "Pd", "P", "Pd", "Pd", "Pd", "Pd", "P", "Pd", "Pd", "P", "Pd", "Pd", "Pd", "Pd", "P", "Pd"], "cartesian_positions_angstrom": [[-9.037, 3.324, -13.802], [-1.587, 4.835, -13.668], [-6.162, 3.431, -13.356], [-2.187, 2.779, -12.698], [-3.51, 0.162, -12.595], [-9.145, 0.443, -12.658], [-6.245, 0.607, -12.532], [-4.455, 2.405, -12.203], [-7.828, 2.331, -12.161], [-4.686, 2.68, -10.527], [-1.609, 2.727, -10.538], [-9.427, 0.019, -10.539], [-7.854, 2.704, -10.506], [-3.161, 0.007, -10.478], [-6.278, 0.008, -10.464], [-1.567, 4.536, -9.957], [-7.877, 4.591, -9.904], [-4.705, 4.559, -9.87], [-0.088, 1.798, -9.869], [-3.072, 1.78, -9.786], [-6.266, 1.775, -9.773], [-1.57, 4.545, -7.93], [-7.864, 4.533, -7.926], [-4.721, 4.521, -7.903], [-0.002, 1.824, -7.909], [-6.287, 1.825, -7.864], [-3.149, 1.817, -7.858], [-0.007, 5.446, -7.341], [-3.136, 5.433, -7.322], [-1.568, 2.745, -7.318], [-6.294, 5.43, -7.317], [-7.878, 2.733, -7.314], [-4.711, 2.728, -7.284], [-6.293, 5.446, -5.43], [-7.867, 2.726, -5.429], [-3.146, 5.444, -5.429], [-4.72, 2.725, -5.408], [-0.0, 0.002, -5.441], [-1.571, 2.728, -5.427], [-7.868, 4.542, -4.758], [-9.438, 1.815, -4.76], [-4.718, 4.544, -4.752], [-6.296, 1.815, -4.755], [-1.57, 4.542, -4.758], [-3.141, 1.814, -4.757], [-7.864, 4.54, -2.798], [-9.436, 1.816, -2.798], [-4.718, 4.54, -2.798], [-6.291, 1.816, -2.798], [-1.573, 4.54, -2.798], [-3.145, 1.816, -2.798], [-6.291, 5.448, -2.226], [-7.864, 2.724, -2.226], [-3.145, 5.448, -2.226], [-4.718, 2.724, -2.226], [0.0, 0.0, -2.226], [-1.573, 2.724, -2.226], [-6.291, 5.448, -0.334], [-7.864, 2.724, -0.334], [-3.145, 5.448, -0.334], [-4.718, 2.724, -0.334], [0.0, 0.0, -0.334], [-1.573, 2.724, -0.334], [-7.864, 4.54, 0.334], [-9.436, 1.816, 0.334], [-4.718, 4.54, 0.334], [-6.291, 1.816, 0.334], [-1.573, 4.54, 0.334], [-3.145, 1.816, 0.334], [-7.864, 4.54, 2.3], [-9.436, 1.816, 2.3], [-4.718, 4.54, 2.3], [-6.291, 1.816, 2.3], [-1.573, 4.54, 2.3], [-3.145, 1.816, 2.3], [-6.291, 5.448, 2.872], [-7.864, 2.724, 2.872], [-3.145, 5.448, 2.872], [-4.718, 2.724, 2.872], [0.0, 0.0, 2.872], [-1.573, 2.724, 2.872], [-6.296, 5.45, 4.771], [-7.865, 2.728, 4.772], [-3.145, 5.447, 4.77], [-4.722, 2.725, 4.769], [0.004, 0.0, 4.769], [-1.569, 2.722, 4.773], [-7.864, 4.541, 5.44], [-9.429, 1.812, 5.431], [-4.723, 4.543, 5.42], [-6.296, 1.817, 5.429], [-1.567, 4.543, 5.419], [-3.148, 1.819, 5.418], [-4.722, 4.547, 7.388], [-1.562, 4.54, 7.39], [-6.298, 1.819, 7.399], [-3.148, 1.819, 7.39], [-9.424, 1.805, 7.407], [-7.864, 4.542, 7.419], [-1.562, 2.72, 7.92], [-3.141, 5.443, 7.929], [-4.729, 2.732, 7.942], [-6.29, 0.008, 7.97], [-9.435, 5.443, 7.989], [-7.861, 2.728, 7.984], [-3.128, 5.435, 9.826], [-1.547, 2.7, 9.818], [-4.738, 2.743, 9.841], [-6.279, 0.022, 9.881], [-7.865, 2.741, 9.898], [-0.014, 5.425, 9.926], [-3.155, 1.823, 10.421], [-1.599, 4.501, 10.526], [-4.708, 4.549, 10.528], [-9.428, 1.81, 10.568], [-7.841, 4.56, 10.593], [-6.294, 1.835, 10.589], [-2.047, 2.959, 12.629], [-3.795, 1.186, 12.706], [-8.846, 1.667, 12.988], [-4.428, 4.443, 13.055], [-7.334, 4.619, 13.057], [-6.021, 1.821, 13.097], [-9.44, 3.876, 13.454], [-1.814, 0.136, 13.655], [-5.645, 3.478, 14.818], [-3.805, 1.918, 14.89], [-1.172, 2.987, 15.322], [-9.049, 5.462, 15.391], [-7.766, 2.772, 15.398], [-6.154, 0.208, 15.461], [-1.71, 0.793, 15.942], [-3.551, 4.642, 15.972], [-5.555, 2.88, 17.083], [-7.353, 1.192, 17.149], [-2.996, 1.727, 17.62], [-0.083, 1.844, 17.639], [-1.387, 4.571, 17.714], [-7.903, 4.454, 17.787], [-3.554, 3.93, 18.204], [-5.348, 0.149, 18.309], [-7.337, 1.89, 19.366], [-9.124, 3.487, 19.474], [-4.761, 2.979, 19.909], [-1.844, 2.792, 19.945], [-3.162, 0.083, 20.017], [-0.23, 0.243, 19.999], [-5.306, 0.76, 20.563], [-7.084, 4.597, 20.657], [-9.12, 2.847, 21.711], [-1.5, 1.13, 21.71], [-6.47, 1.91, 22.155], [-3.644, 1.878, 22.241], [-4.96, 4.646, 22.451], [-2.075, 4.392, 22.324], [-7.171, 4.025, 23.039], [-8.928, 0.105, 22.726]]}, "structure_relaxed_in_r2scan": {"lattice_angstrom": [[0.0, 5.448, 0.0], [-9.436, 0.0, 0.0], [-1.843, -1.309, 37.693]], "species": ["Pd", "P", "Pd", "Pd", "Pd", "Pd", "Pd", "P", "P", "N", "N", "N", "N", "N", "N", "Ga", "Ga", "Ga", "Ga", "Ga", "Ga", "N", "N", "N", "N", "N", "N", "Al", "Al", "Al", "Al", "Al", "Al", "N", "N", "N", "N", "N", "N", "Ga", "Ga", "Ga", "Ga", "Ga", "Ga", "N", "N", "N", "N", "N", "N", "Al", "Al", "Al", "Al", "Al", "Al", "N", "N", "N", "N", "N", "N", "Ga", "Ga", "Ga", "Ga", "Ga", "Ga", "N", "N", "N", "N", "N", "N", "Al", "Al", "Al", "Al", "Al", "Al", "N", "N", "N", "N", "N", "N", "Ga", "Ga", "Ga", "Ga", "Ga", "Ga", "N", "N", "N", "N", "N", "N", "Al", "Al", "Al", "Al", "Al", "Al", "N", "N", "N", "N", "N", "N", "Ga", "Ga", "Ga", "Ga", "Ga", "Ga", "Pd", "P", "Pd", "Pd", "Pd", "Pd", "P", "Pd", "P", "Pd", "Pd", "Pd", "Pd", "Pd", "P", "Pd", "Pd", "P", "Pd", "Pd", "Pd", "Pd", "P", "Pd", "Pd", "P", "Pd", "Pd", "Pd", "Pd", "P", "Pd", "Pd", "P", "Pd", "Pd", "Pd", "Pd", "P", "Pd"], "cartesian_positions_angstrom": [[-9.034, 3.393, -13.795], [-1.602, 4.833, -13.658], [-6.148, 3.435, -13.367], [-2.22, 2.765, -12.702], [-3.534, 0.127, -12.596], [-9.191, 0.522, -12.672], [-6.253, 0.62, -12.512], [-4.452, 2.396, -12.202], [-7.821, 2.364, -12.174], [-4.678, 2.671, -10.515], [-1.601, 2.725, -10.51], [-9.428, 0.028, -10.535], [-7.854, 2.705, -10.51], [-3.16, 0.003, -10.465], [-6.281, 0.007, -10.444], [-1.565, 4.536, -9.956], [-7.881, 4.594, -9.906], [-4.706, 4.554, -9.87], [-0.081, 1.802, -9.864], [-3.066, 1.776, -9.784], [-6.264, 1.777, -9.774], [-1.569, 4.546, -7.92], [-7.867, 4.533, -7.919], [-4.72, 4.521, -7.894], [0.002, 1.824, -7.896], [-6.287, 1.827, -7.86], [-3.148, 1.815, -7.846], [-0.006, 5.446, -7.338], [-3.137, 5.433, -7.321], [-1.567, 2.743, -7.318], [-6.294, 5.43, -7.321], [-7.876, 2.734, -7.31], [-4.709, 2.728, -7.282], [-6.292, 5.446, -5.428], [-7.864, 2.726, -5.421], [-3.145, 5.443, -5.424], [-4.719, 2.723, -5.402], [0.002, 0.001, -5.435], [-1.57, 2.727, -5.423], [-7.867, 4.542, -4.759], [-9.438, 1.814, -4.762], [-4.718, 4.543, -4.755], [-6.294, 1.814, -4.757], [-1.57, 4.541, -4.76], [-3.14, 1.812, -4.76], [-7.864, 4.54, -2.798], [-9.436, 1.816, -2.798], [-4.718, 4.54, -2.798], [-6.291, 1.816, -2.798], [-1.573, 4.54, -2.798], [-3.145, 1.816, -2.798], [-6.291, 5.448, -2.226], [-7.864, 2.724, -2.226], [-3.145, 5.448, -2.226], [-4.718, 2.724, -2.226], [0.0, 0.0, -2.226], [-1.573, 2.724, -2.226], [-6.291, 5.448, -0.334], [-7.864, 2.724, -0.334], [-3.145, 5.448, -0.334], [-4.718, 2.724, -0.334], [0.0, 0.0, -0.334], [-1.573, 2.724, -0.334], [-7.864, 4.54, 0.334], [-9.436, 1.816, 0.334], [-4.718, 4.54, 0.334], [-6.291, 1.816, 0.334], [-1.573, 4.54, 0.334], [-3.145, 1.816, 0.334], [-7.864, 4.54, 2.3], [-9.436, 1.816, 2.3], [-4.718, 4.54, 2.3], [-6.291, 1.816, 2.3], [-1.573, 4.54, 2.3], [-3.145, 1.816, 2.3], [-6.291, 5.448, 2.872], [-7.864, 2.724, 2.872], [-3.145, 5.448, 2.872], [-4.718, 2.724, 2.872], [0.0, 0.0, 2.872], [-1.573, 2.724, 2.872], [-6.298, 5.446, 4.77], [-7.865, 2.724, 4.771], [-3.146, 5.442, 4.768], [-4.725, 2.72, 4.768], [0.005, -0.004, 4.767], [-1.569, 2.718, 4.772], [-7.866, 4.536, 5.442], [-9.428, 1.807, 5.432], [-4.725, 4.539, 5.42], [-6.298, 1.812, 5.433], [-1.566, 4.539, 5.418], [-3.15, 1.814, 5.415], [-4.727, 4.539, 7.382], [-1.564, 4.532, 7.384], [-6.303, 1.81, 7.401], [-3.155, 1.81, 7.38], [-9.426, 1.797, 7.403], [-7.867, 4.534, 7.416], [-1.567, 2.708, 7.918], [-3.145, 5.433, 7.927], [-4.734, 2.725, 7.947], [-6.294, -0.003, 7.982], [-9.437, 5.434, 7.998], [-7.865, 2.721, 7.997], [-3.132, 5.421, 9.814], [-1.557, 2.68, 9.802], [-4.738, 2.732, 9.838], [-6.283, 0.005, 9.886], [-7.869, 2.733, 9.906], [-0.016, 5.415, 9.928], [-3.162, 1.802, 10.423], [-1.602, 4.483, 10.514], [-4.707, 4.536, 10.545], [-9.436, 1.802, 10.589], [-7.846, 4.552, 10.632], [-6.295, 1.822, 10.599], [-2.029, 3.002, 12.604], [-3.794, 1.19, 12.691], [-8.908, 1.68, 13.018], [-4.444, 4.466, 13.069], [-7.36, 4.651, 13.108], [-6.038, 1.83, 13.11], [-9.46, 3.912, 13.426], [-1.845, 0.152, 13.716], [-5.691, 3.517, 14.796], [-3.795, 2.009, 14.851], [-1.188, 3.057, 15.318], [-9.069, 5.454, 15.429], [-7.768, 2.718, 15.382], [-6.147, 0.229, 15.485], [-1.695, 0.881, 15.954], [-3.549, 4.716, 15.987], [-5.543, 2.859, 17.036], [-7.364, 1.184, 17.168], [-3.022, 1.724, 17.621], [-0.086, 1.917, 17.608], [-1.395, 4.631, 17.742], [-7.882, 4.448, 17.786], [-3.549, 3.917, 18.182], [-5.341, 0.129, 18.323], [-7.333, 1.967, 19.336], [-9.138, 3.547, 19.488], [-4.766, 2.971, 19.865], [-1.827, 2.741, 19.93], [-3.118, 0.032, 20.0], [-0.173, 0.306, 19.979], [-5.246, 0.749, 20.579], [-7.069, 4.655, 20.658], [-9.082, 2.814, 21.684], [-1.472, 1.087, 21.737], [-6.428, 1.958, 22.08], [-3.603, 1.877, 22.198], [-4.933, 4.668, 22.423], [-2.056, 4.347, 22.291], [-7.146, 4.027, 23.05], [-8.965, 0.071, 22.72]]}}, {"contact_face": "(010)", "contact_strains_percent": [4.6, 4.4], "area_angstrom2": 34.3, "formula": "Al16Ga18N32P8Pd26", "electron_barrier_eV": 1.93, "hole_barrier_eV": 2.25, "interface_energy_J_per_m2": 1.12, "rough_electron_barrier_at_the_opposite_face_eV": 2.98, "k_mesh": [6, 4, 1], "largest_force_eV_per_angstrom": 0.111, "relaxation_settled": true, "thickest_mixed_layer_angstrom": 0.0, "contact_atoms": 34, "contact_atoms_over_3.6_angstrom_from_the_semiconductors": 22, "structure_from_the_learned_potential": {"lattice_angstrom": [[0.0, 5.448, 0.0], [-6.291, 0.0, 0.0], [2.678, 1.451, 36.81]], "species": ["P", "P", "Pd", "Pd", "Pd", "Pd", "Pd", "Pd", "Ga", "Ga", "N", "N", "N", "N", "Al", "Al", "Al", "Al", "N", "N", "N", "N", "Ga", "Ga", "Ga", "Ga", "N", "N", "N", "N", "Al", "Al", "Al", "Al", "N", "N", "N", "N", "Ga", "Ga", "Ga", "Ga", "N", "N", "N", "N", "Al", "Al", "Al", "Al", "N", "N", "N", "N", "Ga", "Ga", "Ga", "Ga", "N", "N", "N", "N", "Al", "Al", "Al", "Al", "N", "N", "N", "N", "Ga", "Ga", "Ga", "Ga", "Pd", "Pd", "Pd", "Pd", "P", "P", "Pd", "Pd", "Pd", "Pd", "Pd", "P", "P", "Pd", "Pd", "Pd", "Pd", "Pd", "Pd", "P", "Pd", "P", "Pd", "Pd", "Pd", "Pd"], "cartesian_positions_angstrom": [[-4.022, 4.427, -12.576], [-0.635, 1.478, -12.491], [-4.794, 2.281, -11.928], [-2.154, 3.177, -11.88], [-6.227, 4.819, -11.798], [-2.583, 0.481, -11.509], [-0.502, 1.869, -10.035], [-4.23, 4.305, -9.986], [-1.39, 4.453, -9.76], [-3.273, 1.993, -9.734], [-1.546, 4.535, -7.864], [-0.025, 1.816, -7.874], [-3.173, 1.819, -7.841], [-4.695, 4.533, -7.866], [-6.242, 0.024, -7.345], [-4.774, 2.741, -7.324], [-3.156, 5.429, -7.323], [-1.557, 2.7, -7.295], [-3.136, 5.45, -5.426], [-4.73, 2.721, -5.418], [0.008, -0.001, -5.431], [-1.582, 2.727, -5.41], [-4.714, 4.538, -4.767], [-6.296, 1.811, -4.761], [-1.564, 4.546, -4.762], [-3.156, 1.817, -4.761], [-4.718, 4.54, -2.798], [-6.291, 1.816, -2.798], [-1.573, 4.54, -2.798], [-3.145, 1.816, -2.798], [-3.145, 5.448, -2.226], [-4.718, 2.724, -2.226], [0.0, 0.0, -2.226], [-1.573, 2.724, -2.226], [-3.145, 5.448, -0.334], [-4.718, 2.724, -0.334], [0.0, 0.0, -0.334], [-1.573, 2.724, -0.334], [-4.718, 4.54, 0.334], [-6.291, 1.816, 0.334], [-1.573, 4.54, 0.334], [-3.145, 1.816, 0.334], [-4.718, 4.54, 2.3], [-6.291, 1.816, 2.3], [-1.573, 4.54, 2.3], [-3.145, 1.816, 2.3], [-3.145, 5.448, 2.872], [-4.718, 2.724, 2.872], [0.0, 0.0, 2.872], [-1.573, 2.724, 2.872], [-3.145, 5.448, 4.774], [-4.721, 2.724, 4.773], [-0.0, 0.002, 4.771], [-1.574, 2.726, 4.771], [-4.719, 4.542, 5.426], [-6.295, 1.817, 5.428], [-1.57, 4.541, 5.429], [-3.146, 1.818, 5.425], [-0.008, 1.819, 7.4], [-3.147, 1.814, 7.397], [-1.563, 4.541, 7.404], [-4.717, 4.541, 7.401], [-3.139, 5.445, 7.945], [-4.723, 2.72, 7.947], [-6.285, 0.008, 7.966], [-1.58, 2.727, 7.967], [-4.736, 2.711, 9.849], [-3.13, 5.44, 9.854], [-1.608, 2.734, 9.876], [-6.264, 0.024, 9.884], [-4.706, 4.516, 10.522], [-1.544, 4.553, 10.557], [-3.167, 1.799, 10.539], [-0.024, 1.852, 10.583], [-3.273, 4.857, 12.734], [-0.084, 3.791, 12.727], [-1.051, 1.137, 12.869], [-4.129, 2.09, 12.902], [-2.146, 3.046, 13.646], [-5.333, 0.214, 13.641], [-1.337, 4.797, 15.032], [-4.49, 3.917, 15.056], [-5.529, 1.222, 15.71], [-2.376, 2.037, 15.713], [-3.231, 5.045, 17.278], [-1.069, 0.455, 17.159], [-4.218, 2.818, 17.154], [-0.091, 3.682, 17.265], [-5.499, 1.12, 18.44], [-2.348, 2.195, 18.437], [-1.334, 4.904, 19.461], [-4.512, 3.834, 19.474], [-0.457, 2.317, 20.627], [-5.745, 0.094, 20.737], [-3.582, 0.932, 20.574], [-2.611, 3.184, 20.711], [-1.202, 4.699, 22.2], [-4.356, 3.934, 22.228], [-5.424, 1.178, 22.791], [-2.357, 1.985, 22.807]]}, "structure_relaxed_in_r2scan": {"lattice_angstrom": [[0.0, 5.448, 0.0], [-6.291, 0.0, 0.0], [2.618, 1.43, 36.758]], "species": ["P", "P", "Pd", "Pd", "Pd", "Pd", "Pd", "Pd", "Ga", "Ga", "N", "N", "N", "N", "Al", "Al", "Al", "Al", "N", "N", "N", "N", "Ga", "Ga", "Ga", "Ga", "N", "N", "N", "N", "Al", "Al", "Al", "Al", "N", "N", "N", "N", "Ga", "Ga", "Ga", "Ga", "N", "N", "N", "N", "Al", "Al", "Al", "Al", "N", "N", "N", "N", "Ga", "Ga", "Ga", "Ga", "N", "N", "N", "N", "Al", "Al", "Al", "Al", "N", "N", "N", "N", "Ga", "Ga", "Ga", "Ga", "Pd", "Pd", "Pd", "Pd", "P", "P", "Pd", "Pd", "Pd", "Pd", "Pd", "P", "P", "Pd", "Pd", "Pd", "Pd", "Pd", "Pd", "P", "Pd", "P", "Pd", "Pd", "Pd", "Pd"], "cartesian_positions_angstrom": [[-4.034, 4.404, -12.511], [-0.639, 1.5, -12.487], [-4.805, 2.286, -11.904], [-2.135, 3.192, -11.88], [-6.234, 4.862, -11.785], [-2.601, 0.505, -11.543], [-0.505, 1.859, -10.032], [-4.209, 4.324, -10.0], [-1.411, 4.464, -9.763], [-3.307, 1.969, -9.73], [-1.543, 4.533, -7.867], [-0.025, 1.811, -7.876], [-3.176, 1.814, -7.842], [-4.693, 4.528, -7.868], [-6.239, 0.019, -7.346], [-4.775, 2.741, -7.323], [-3.156, 5.426, -7.321], [-1.558, 2.699, -7.301], [-3.135, 5.447, -5.421], [-4.728, 2.719, -5.414], [0.008, -0.003, -5.429], [-1.582, 2.725, -5.411], [-4.714, 4.537, -4.77], [-6.296, 1.81, -4.765], [-1.563, 4.543, -4.765], [-3.155, 1.815, -4.765], [-4.718, 4.54, -2.798], [-6.291, 1.816, -2.798], [-1.573, 4.54, -2.798], [-3.145, 1.816, -2.798], [-3.145, 5.448, -2.226], [-4.718, 2.724, -2.226], [0.0, 0.0, -2.226], [-1.573, 2.724, -2.226], [-3.145, 5.448, -0.334], [-4.718, 2.724, -0.334], [0.0, 0.0, -0.334], [-1.573, 2.724, -0.334], [-4.718, 4.54, 0.334], [-6.291, 1.816, 0.334], [-1.573, 4.54, 0.334], [-3.145, 1.816, 0.334], [-4.718, 4.54, 2.3], [-6.291, 1.816, 2.3], [-1.573, 4.54, 2.3], [-3.145, 1.816, 2.3], [-3.145, 5.448, 2.872], [-4.718, 2.724, 2.872], [0.0, 0.0, 2.872], [-1.573, 2.724, 2.872], [-3.144, 5.447, 4.772], [-4.72, 2.724, 4.772], [0.0, 0.001, 4.77], [-1.574, 2.726, 4.77], [-4.72, 4.541, 5.431], [-6.295, 1.816, 5.433], [-1.57, 4.54, 5.434], [-3.146, 1.816, 5.429], [-0.01, 1.816, 7.397], [-3.147, 1.813, 7.394], [-1.567, 4.54, 7.402], [-4.72, 4.538, 7.397], [-3.144, 5.443, 7.961], [-4.723, 2.718, 7.96], [-6.287, 0.007, 7.982], [-1.58, 2.726, 7.983], [-4.726, 2.712, 9.851], [-3.141, 5.441, 9.862], [-1.602, 2.739, 9.884], [-6.27, 0.03, 9.89], [-4.718, 4.51, 10.556], [-1.554, 4.563, 10.588], [-3.156, 1.798, 10.576], [-0.012, 1.859, 10.619], [-3.244, 4.873, 12.747], [-0.102, 3.83, 12.712], [-1.016, 1.17, 12.891], [-4.154, 2.088, 12.924], [-2.162, 3.04, 13.627], [-5.313, 0.207, 13.636], [-1.373, 4.788, 15.028], [-4.521, 3.918, 15.039], [-5.576, 1.228, 15.703], [-2.431, 2.02, 15.697], [-3.227, 5.037, 17.228], [-1.074, 0.466, 17.161], [-4.218, 2.797, 17.162], [-0.075, 3.69, 17.215], [-5.504, 1.125, 18.426], [-2.336, 2.179, 18.416], [-1.33, 4.879, 19.436], [-4.495, 3.833, 19.444], [-0.458, 2.31, 20.629], [-5.749, 0.077, 20.684], [-3.584, 0.937, 20.57], [-2.6, 3.188, 20.676], [-1.156, 4.694, 22.198], [-4.312, 3.94, 22.197], [-5.382, 1.203, 22.74], [-2.308, 1.961, 22.774]]}}], "notes_on_the_results": {"notes": ["the search could add or remove atoms at the chemical potentials given, as if from a reservoir, and the interface energy includes what that gained; had the two crystals been their only source, with pure elements left over or the alloy's proportions shifted, the same cells would give 1.62 J/m², or less if those elements reacted in turn"]}, "run_times": ["structure search with the learned potential PET-MAD, 2 runs (100 to 157 atoms): 663 to 888 s each on 16 vCPUs (AMD EPYC).", "r²SCAN relaxation in our DFT code, 2 runs (100 to 157 atoms): 158 to 250 s each on 16 vCPUs (AMD EPYC, Intel Xeon).", "r²SCAN single point in our DFT code (157 atoms): 1,579 s on 16 vCPUs (Intel Xeon).", "r²SCAN single point in our DFT code (100 atoms): 196 s on 16 vCPUs (Intel Xeon)."]}